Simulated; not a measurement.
{"formula": "Ac4PdO7", "space_group": "C2/m", "property": "orbital make-up of the electronic states", "method": {"name": "r²SCAN, with Löwdin's projections of the states", "program": "our DFT code", "known_error": "In our tests on 61 crystals, our DFT code and VASP agreed within 0.05 eV on a centre and 1 point on a share nine times in ten, but another choice of orbitals often changes a share by 10 to 60% of itself, and typically moves a centre by 0.1 eV, or by 0.3 for an early metal's d and 0.7 for a metal's p."}, "notes": ["Our DFT code projects the states on free atoms' orbitals, made orthogonal by Löwdin's method, and our own script averages over energy, so counts and shares are approximate.", "A shell's centre is the mean energy of the middle 80% of its filled states, over all its element's atoms, and its marks are the means around their 10% and 90% points. Its count includes its share of the bonds, so a formally empty shell has one too.", "What a shell has below the lowest energy that is counted, as in the 2s bands of N, O and F, is left out, so its count can be short.", "Energies are from the valence-band top, and states are counted down to −12 eV. A shell may have gaps between its marks, so its centre is a mean and needn't be a level. Weight in a distant band can pull a mark far out, and the centre too.", "The shares of the highest filled and the lowest empty state are means over any states that are degenerate with them. Those within 0.3 eV can differ, since a flatter band nearby can outweigh that state.", "The rest of the states lies in shells that aren't named, such as most elements' outer s, or in no orbital, as between the atoms. Most metals' empty p shells aren't projected on, so their neighbours' counts and shares take in part of that weight.", "The d shell of Ac is wide enough to take in part of the neighbours' states, so its weight in the filled states can be too high.", "The f shell of Ac is empty in the free atom, so its count is mixed in from other states, and its weight in the filled states depends much on the projection.", "r²SCAN puts the empty f levels of Ac too low, so their share of the lowest empty states can be too high.", "The values leave out spin–orbit coupling."], "caution": "The crystal's structure or ground state is in some doubt; see the notes after the results.", "values": {"filled_shells": {"Pd 4d": {"electrons_per_atom": 8.5, "centre_eV": -2.32, "lower_mark_eV": -4.6, "upper_mark_eV": -0.3}, "Ac 6d": {"electrons_per_atom": 1.1, "centre_eV": -2.29, "lower_mark_eV": -3.9, "upper_mark_eV": -1.1}, "Ac 5f": {"electrons_per_atom": 0.4, "centre_eV": -1.7, "lower_mark_eV": -3.8, "upper_mark_eV": -0.7}, "O 2p": {"electrons_per_atom": 4.7, "centre_eV": -1.92, "lower_mark_eV": -3.9, "upper_mark_eV": -0.7}}, "shares_within_0.3_eV_of_the_valence_band_top_percent": {"O 2p": 53, "Pd 4d": 39, "Ac 6d": 3, "Ac 5f": 2, "the rest": 3}, "shares_within_0.3_eV_of_the_conduction_band_bottom_percent": {"Pd 4d": 53, "O 2p": 23, "Ac 6d": 3, "Ac 5f": 3, "the rest": 19}, "shares_of_the_highest_filled_state_percent": {"O 2p": 50, "Pd 4d": 41, "Ac 6d": 3, "Ac 5f": 1, "the rest": 4}, "shares_of_the_lowest_empty_state_percent": {"Pd 4d": 56, "O 2p": 18, "Ac 6d": 3, "Ac 5f": 3, "the rest": 20}}, "structure": {"cell": {"a": 13.926, "b": 4.163, "c": 9.623, "beta": 132.91}, "sites": [["Pd", "2a", 0, 0, 0], ["Ac", "4i", 0.2539, 0, 0.8454], ["Ac", "4i", 0.4173, 0, 0.6183], ["O", "2b", 0, 0.5, 0], ["O", "4i", 0.0855, 0, 0.8924], ["O", "4i", 0.2049, 0, 0.556], ["O", "4i", 0.3683, 0, 0.3036]], "relaxed_in": "r²SCAN", "starting_structure": "a calculated one from the Alexandria database"}, "ground_state": {"method": "r²SCAN", "program": "our DFT code", "energy_above_hull_meV_per_atom": 0, "magnetic_order": "none"}, "notes_on_the_results": {"notes": ["The remaining notes are on the crystal's structure and ground state.", "In our tests on compounds of Rh, Ir, Pd, Pt or Au with oxygen or a halogen, so narrow a gap in r²SCAN was typically 45 to 65% narrower than HSE06's, which may itself be too wide."]}, "run_times": {"this_property": ["Our DFT code, r²SCAN single point with density of states (12 atoms, 8×8×8 k-mesh, 15×15×15 k-mesh for the density of states): 76 s on 16 vCPUs (AMD EPYC)."]}}